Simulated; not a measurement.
{"formula": "AgIn2SbTe2", "space_group": "I-4m2", "property": "lattice thermal conductivity", "of": {"temperature_K": 300}, "method": {"name": "the phonons' Boltzmann equation with three-phonon, four-phonon and isotope scattering, and wave-like tunnelling between branches, on forces from r²SCAN+rVV10", "program": "The DFT code, phono3py 4.13 and FourPhonon 1.3, with our own scripts for the force constants", "known_error": "In our test of r²SCAN near 300 K on 44 crystals that are bonded in three dimensions, it lay typically 13% above single crystals' measured values and 50% above polycrystals', and one in ten was off by a factor of 2."}, "notes": ["The crystal is taken as perfectly ordered, and any mixing of its elements on one kind of site, as in a solid solution, would usually lower the conductivity, and greatly if their masses differ widely.", "The conductivity is a mean over directions, for the perfect lattice as it is at 0 K, whether or not that survives to this temperature.", "The force constants were fitted to the forces in 156 randomly displaced supercells, without the long-range forces of Born charges, for which the crystal's gap in r²SCAN+rVV10 is too narrow.", "The strongest bonds set the cubic forces' share, which says little of a loosely held atom.", "The carriers' medians are weighted by the heat that each mode carries, and that of the free path needn't be the product of the other two. These medians follow whichever modes still carry the heat, so more scattering can raise them.", "Branches are counted from the lowest at each wavevector.", "The phonons' mesh has 1,734 wavevectors, and a listed mode's share of the heat is that of all its equivalent wavevectors together. The modes nearest Γ also stand for the longer waves that the mesh misses, so their shares, and those of the lowest frequencies, depend on the mesh. The four-phonon rates are sampled at random, so the lifetime and share of a mode that is scattered mostly that way can be far off.", "Tunnelling between branches is in the conductivity, and is left out of the shares of the heat and of the medians.", "The grains' walls are taken to scatter every phonon. The values by axis within one grain have the bulk crystal's tunnelling.", "Wavevectors q are in the reciprocal axes of the conventional cell.", "The values leave out spin–orbit coupling.", "The remaining notes are on the crystal's structure and ground state.", "r²SCAN+rVV10 puts Cu's and Ag's filled d levels too high, so such a compound's gap is typically 0.6 to 1.1 eV too narrow, and can close.", "With spin–orbit coupling a gap in r²SCAN+rVV10 is usually too narrow, so it needn't be nearer the real one than the gap without."], "values": {"conductivity_W_per_m_K": 2.2, "conductivity_by_axis_W_per_m_K": {"a": 2.5, "b": 2.5, "c": 1.7}, "isotopically_pure_conductivity_W_per_m_K": 2.2, "conductivity_in_100_nm_grains_W_per_m_K": 1.4, "conductivity_by_axis_within_one_100_nm_grain_W_per_m_K": {"a": 1.7, "b": 1.7, "c": 0.86}, "frequency_below_which_heat_is_carried_in_100_nm_grains_cm-1": {"50%": 37, "90%": 80}, "percent_of_heat_by_the_lowest_three_branches_in_100_nm_grains": 46, "lattice_thermal_diffusivity_mm2_per_s": 1.9, "isochoric_heat_capacity_MJ_per_m3_K": 1.19, "heat_carriers": {"median_free_path_nm": 35, "median_speed_km_per_s": 1.5, "median_lifetime_ps": 21, "percent_of_heat_capacity_that_carries_half_the_heat": 1.2}, "frequency_below_which_heat_is_carried_cm-1": {"50%": 26, "90%": 69}, "percent_of_heat_by_frequency_cm-1": {"0 to 10": 14, "10 to 20": 29, "20 to 30": 12, "30 to 40": 16, "40 to 50": 12, "50 to 60": 4, "60 to 70": 3, "70 to 80": 3, "80 to 90": 2, "over 90": 4}, "percent_of_heat_by_branch": {"1": 24, "2": 25, "3": 14, "4": 8, "5": 7, "6": 5, "7 to 18": 17}, "modes_that_carry_the_most_heat": [{"branch": 2, "at": "q = (1/17, 0, 0)", "equivalent_wavevectors": 4, "frequency_cm-1": 8, "speed_km_per_s": 1.8, "lifetime_ps": 310, "percent_of_heat": 3.7}, {"branch": 2, "at": "q = (1/17, 0, 1/3)", "equivalent_wavevectors": 8, "frequency_cm-1": 11, "speed_km_per_s": 1.5, "lifetime_ps": 180, "percent_of_heat": 3.0}, {"branch": 1, "at": "q = (1/17, 0, 0)", "equivalent_wavevectors": 4, "frequency_cm-1": 5, "speed_km_per_s": 1.2, "lifetime_ps": 570, "percent_of_heat": 3.0}, {"branch": 1, "at": "q = (1/17, 0, 1/3)", "equivalent_wavevectors": 8, "frequency_cm-1": 10, "speed_km_per_s": 1.4, "lifetime_ps": 200, "percent_of_heat": 2.9}, {"branch": 3, "at": "q = (1/17, 0, 0)", "equivalent_wavevectors": 4, "frequency_cm-1": 15, "speed_km_per_s": 3.4, "lifetime_ps": 64, "percent_of_heat": 2.5}, {"branch": 1, "at": "q = (2/17, 1/17, 1/3)", "equivalent_wavevectors": 16, "frequency_cm-1": 14, "speed_km_per_s": 1.6, "lifetime_ps": 95, "percent_of_heat": 2.5}, {"branch": 3, "at": "q = (0, 0, 1/3)", "equivalent_wavevectors": 2, "frequency_cm-1": 18, "speed_km_per_s": 3.1, "lifetime_ps": 90, "percent_of_heat": 2.2}, {"branch": 1, "at": "q = (1/17, 1/17, 0)", "equivalent_wavevectors": 4, "frequency_cm-1": 11, "speed_km_per_s": 1.8, "lifetime_ps": 210, "percent_of_heat": 2.1}], "heat_capacity_weighted_anharmonic_linewidth_percent_of_frequency": 3.6, "cubic_forces_at_classical_thermal_displacements_percent_of_harmonic": 22, "four_phonon_percent_of_heat_carrying_phonons_scattering": 31, "tunnelling_percent_of_conductivity": 4}, "structure": {"cell": {"a": 4.562, "c": 19.532}, "sites": [["Ag", "2a", 0, 0, 0], ["In", "4e", 0, 0, 0.3338], ["Sb", "2c", 0, 0.5, 0.25], ["Te", "4f", 0, 0.5, 0.5804]], "relaxed_in": "r²SCAN+rVV10", "starting_structure": "a calculated one, made by putting other elements into a structure from the Materials Project or the Crystallography Open Database and relaxing it with the learned potential PET-OMat"}, "ground_state": {"method": "r²SCAN+rVV10", "program": "dft", "energy_above_hull_meV_per_atom": 17, "magnetic_order": "none"}, "notes_on_the_results": {"notes": ["The conductivity would be 51% higher without four-phonon scattering, and 2% lower in the relaxation-time approximation.", "Our own correction for the longest sound waves, which phono3py's mesh samples poorly, gives 11% of the conductivity.", "Tunnelling isn't calculated again for the mean values without four-phonon scattering, with one isotope of each element and in grains, but is held at 0.08 W/(m K).", "By the fitted force constants, the lowest optical mode at Γ is 26 cm⁻¹, moving the atoms mostly perpendicular to c, with 39% of its kinetic energy on Ag, 31% on Te, 18% on In and 12% on Sb; and the lowest mode of the waves that double the cell, at q = (1/2, 0, 1/2), is 22 cm⁻¹, moving the atoms mostly perpendicular to c, with 51% of its kinetic energy on Ag and 44% on Te. Under 40 cm⁻¹ the fit can be off by tens of cm⁻¹, and can hide a weak instability.", "A separate calculation of its harmonic spectrum, by frozen waves, found no imaginary mode at its own wavevectors."]}, "run_times": {"this_property": ["Drawing of randomly displaced supercells: 1 s on 4 vCPUs (AMD EPYC).", "r²SCAN+rVV10 single point, 160 runs: from 9 s (18 atoms, 36 k-points) to 61 s (30 atoms, 4×4×4 k-mesh) on 16 vCPUs, summing to 59 min.", "phono3py and FourPhonon, phonon Boltzmann transport with three-phonon scattering and randomly sampled four-phonon processes, after a fit of force constants to given forces (6 atoms, 1,734 three-phonon q-points): 2.7 min on 16 vCPUs (Intel Xeon).", "Together these used 17 vCPU-hours."]}}